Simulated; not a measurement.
{"formula": "Ca3Pd2Zn9", "space_group": "Immm", "property": "relaxed structure and formation energy", "method": {"name": "r²SCAN", "program": "dft", "known_error": "On alloys and other crystals with few anions or none in our tests, it missed measured formation enthalpies by 0.05 eV per atom and volumes by 1.5% on average. Its competing phases and elements may have used any of our builds. Put on one zero, their energies agreed within 0.13 meV per atom in nine of ten, but about one magnetic run in fifty ended in another state."}, "notes": ["The hull is built from a list of measured and predicted phases of these elements, in the same method. Most of those were relaxed by a learned potential and then loosely by DFT, which in a few left the potential's cell as it was.", "In our tests the cohesive energies of 22 transition metals missed by 0.4 eV per atom on average, and a compound carries its elements' errors in proportion.", "The states at the Fermi level are averaged over about 0.1 eV.", "A label such as Ca1 counts that element's sites, in the structure's order.", "The formation energy is relative to fcc Ca, fcc Pd (ferromagnetic in r²SCAN, unlike the real metal; the moments lower that metal by about 10 meV per Pd atom) and hcp Zn.", "Our list of phases has no other structure of this formula, so none was compared."], "structure": {"cell": {"a": 4.337, "b": 8.968, "c": 12.927}, "sites": [["Ca", "2a", 0, 0, 0], ["Ca", "4i", 0, 0, 0.3039], ["Pd", "4h", 0, 0.1924, 0.5], ["Zn", "2d", 0.5, 0, 0.5], ["Zn", "8l", 0, 0.2816, 0.1246], ["Zn", "8l", 0, 0.3544, 0.3319]], "relaxed_in": "r²SCAN", "before_relaxation": {"source": "a calculated one from the Alexandria database", "space_group": "Immm", "cell": {"a": 4.382, "b": 9.205, "c": 12.938}, "sites": [["Ca", "2a", 0, 0, 0], ["Ca", "4i", 0, 0, 0.3038], ["Pd", "4h", 0, 0.1878, 0.5], ["Zn", "2d", 0.5, 0, 0.5], ["Zn", "8l", 0, 0.2809, 0.1268], ["Zn", "8l", 0, 0.3578, 0.3344]]}}, "values": {"formation_energy_eV_per_atom": -0.402, "energy_above_hull_meV_per_atom": 20, "cohesive_energy_eV_per_atom": 2.38, "band_gap_eV": 0.0, "states_at_fermi_level_per_eV_per_atom": 0.4, "unenhanced_sommerfeld_coefficient_mJ_per_K2_per_mol_of_atoms": 0.95, "density_g_per_cm3": 6.09, "volume_Å3_per_atom": 17.96, "magnetic_order": "none", "dimensions_of_bonding": 3, "is_polar": false, "nearest_neighbours_Å": {"Zn–Zn": 2.54, "Pd–Zn": 2.61, "Ca–Zn": 3.0}, "neighbours": {"Ca1": "12 Zn (4 at 3.00 and 8 at 3.34 Å) and 4 Pd at 3.51 Å", "Ca2": "14 Zn at 3.06 to 3.43 Å and 2 Pd at 3.07 Å", "Pd": "8 Zn (2 at 2.61, 4 at 2.71 and 2 at 2.77 Å), 4 Ca (2 at 3.07 and 2 at 3.51 Å) and 1 Pd at 3.45 Å", "Zn1": "4 Zn at 2.54 Å, 4 Pd at 2.77 Å and 4 Ca at 3.34 Å", "Zn2": "4 Zn (1 at 2.54, 2 at 2.55 and 1 at 2.76 Å), 2 Pd at 2.71 Å and 4 Ca (1 at 3.00, 2 at 3.06 and 1 at 3.43 Å) [1 more Zn at 3.22 Å]", "Zn3": "4 Zn (2 at 2.55, 1 at 2.61 and 1 at 2.76 Å), 1 Pd at 2.61 Å and 5 Ca (2 at 3.08, 1 at 3.20 and 2 at 3.34 Å)"}, "shortest_distances_of_other_pairs_Å": {"Ca–Ca": 3.93}, "lowest_mixture_of_other_formulas": [{"formula": "CaPd2Zn3", "space_group": "P6/mmm", "share_of_atoms": 0.429, "formation_energy_eV_per_atom": -0.596, "structure_is_by_analogy": true}, {"formula": "CaZn5", "space_group": "P6/mmm", "share_of_atoms": 0.286, "formation_energy_eV_per_atom": -0.263, "structure_is_from": "the Materials Project"}, {"formula": "CaZn2", "space_group": "Imma", "share_of_atoms": 0.286, "formation_energy_eV_per_atom": -0.318, "structure_is_from": "the Materials Project"}], "energy_above_that_mixture_meV_per_atom": 20}, "notes_on_the_results": {"notes": ["DFT reaches this structure both by itself and after a learned potential has taken the relaxation's first steps. No distortion of lower symmetry was looked for, except any that an order of spins or orbitals brings, so the crystal may be unstable against one.", "No lower state came from starting with parallel spins."]}, "run_times": {"relaxation_and_ground_state": ["The learned potential PET-MAD, first guess at the structure, which DFT may not use (14 atoms): 14 s on 4 vCPUs (AMD EPYC).", "r²SCAN single point, 6 runs (14 atoms): from 11 s (40 k-points, spin-polarised) to 65 s (400 k-points) on 4 vCPUs, summing to 2.5 min.", "r²SCAN relaxation, 2 runs (14 atoms): 38 s (72 k-points, 4 steps) and 60 s (144 k-points, 6 steps) on 4 vCPUs (Intel Xeon).", "r²SCAN relaxation (14 atoms, 400 k-points, 5 steps): 69 s on 16 vCPUs (Intel Xeon).", "r²SCAN single point with band energies (14 atoms, 189 k-points, bands at 161 k-points): 40 s on 4 vCPUs (Intel Xeon 6975P-C).", "Together these used 38 vCPU-minutes."]}}